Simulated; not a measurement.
{"title": "SiH₃Cl(g) → SiH₃* + Cl*, at two neighbouring atoms of a step's edge (bare Si and bare Si) on otherwise H-covered 4H-SiC(000-1) with bilayer steps", "sort": "dissociative adsorption", "process": "epitaxy on 4H-SiC from the vapour, or its doping, pretreatment or contamination", "equation": "SiH₃Cl(g) → SiH₃* + Cl*", "surface": "H-covered 4H-SiC(000-1) with bilayer steps: the face that ends in C, with a strip of the top bilayer, four zigzag chains wide, that runs along ⟨11-20⟩ and repeats every eight. The slab is two atomic layers thinner between the strips. The site is at the edge that ends in atoms with one dangling bond each. At the other edge, a top atom of Si is bonded to the lower terrace, and one of C bears two H. The terraces are far narrower than an off-axis wafer's, and only one of the polytype's two sorts of bilayer is on top. Each dangling bond bears H, except at the reacting site. The site is two neighbouring atoms of a step's edge (Si and Si), which are bare. What it costs to uncover a site isn't counted. In the equation, * marks a group on the surface.", "molecules": ["chlorosilane"], "series": [{"series": "dissociative adsorption, as the face changes (reaction: SiH₃Cl(g) → SiH₃* + Cl*; crystal: 4H-SiC; cover of the other sites: H)", "what_changes": "the face", "here": "(000-1) with bilayer steps, at two neighbouring atoms of a step's edge (bare Si and bare Si)"}, {"series": "dissociative adsorption, as the reaction changes (crystal: 4H-SiC; face: (000-1) with bilayer steps; cover of the other sites: H; at two neighbouring atoms of a step's edge (bare Si and bare Si))", "what_changes": "the reaction", "here": "SiH₃Cl(g) → SiH₃* + Cl*"}, {"series": "dissociative adsorption, as the site changes (reaction: SiH₃Cl(g) → SiH₃* + Cl*; crystal: 4H-SiC; face: (000-1) with bilayer steps; cover of the other sites: H)", "what_changes": "the site", "here": "at two neighbouring atoms of a step's edge (bare Si and bare Si)"}], "method": {"slab": "The slab has 6 atomic layers, and was built at the bulk's r²SCAN+rVV10 lattice constants. Its lowest two layers are held, as is the underside's ending of H. The top's reconstruction and cover were chosen, and weren't tested against others. For this record DFT relaxed all but the 96 held atoms of the slab's 230 (Si₈₀C₈₀H₇₀), in a periodic cell of 12.30 by 21.30 Å at 90° (2.62 nm²) that is 25 Å high.", "dft": "Plane-wave PAW DFT in our DFT code, with a cutoff of 510 eV (around which the plane waves fade out), the single k-point (0.25, 0.25), Gaussian smearing of 0.02 eV and a dipole correction. Each gas is one molecule in a box, at the same cutoff. Structures were converged on r²SCAN+rVV10's own forces, to 0.03 eV/Å unless a doubt says otherwise, by our optimiser, in which a learned potential only chooses the next point. Each energy is then a single point with a search for lower electronic states, magnetic ones included. The values in HSE06-D3(BJ), rev-vdW-DF2, RPBE and ωB97M-V are such single points on r²SCAN+rVV10's structures, and not those methods' own minima or saddles. RPBE has no dispersion term, so can put a state that dispersion binds, as it does a large adsorbed molecule, far too high.", "search": "Paths were searched with the potential PET-MAD (PET-MAD-S 1.6, learned from r²SCAN without spin), with D3(BJ) added. From 2 choices of reacting atoms it relaxed 240 poses with the bonds half made, tried to climb from 2 of them to saddles, and drove the bonds from 30 other starts, and found 30 paths, repeats included. One of the lowest paths was then tried in DFT. A path, or another reaction altogether, may exist.", "zero_point_terms": "They are harmonic, from the vibrations of 15 atoms at and around the reacting bonds, with all the others held. Each is for r²SCAN+rVV10's own states, and needn't suit a method whose value is between others.", "warnings": "The optimiser's points go through the program's interface for dynamics, which can warn of a trajectory's energy whenever the search jumps to an unrelated structure. A real change of electronic state at a given structure shows against its single point, and is then listed as a doubt."}, "known_errors": ["This sort of step missed our check against measurements. Against 3 measured activation energies of hydrides' and HCl's sticking on Si(001) and Ge(001), with zero-point terms added and the lowest of our mechanisms for each, r²SCAN+rVV10 was off by 0.33 eV on average (98% of their mean size), and too low in each. On the same structures the error was 0.26 eV (77%) in HSE06-D3(BJ), 0.21 eV (62%) in rev-vdW-DF2, 0.19 eV (57%) in RPBE. An apparent activation energy of sticking is only a rough measure of the saddle's energy from the gas.", "In 94 random steps of this kind, a second search with two to four times the tries found a path more than 0.1 eV lower, or one with no barrier, in 6, where barriers averaged 1.0 eV. Six slower ones hadn't ended, and neither search can find a mechanism that wasn't among its routes.", "On our structures, mostly of non-metals, VASP's single points repeated 133 of r²SCAN+rVV10's barriers to 0.008 eV on average (1% of their mean size), and 159 reaction energies to 0.012 eV (1%). A finer k-mesh moved such values by under 0.01 eV on average (under 1%), and by 0.17 eV at most.", "Energies are electronic ones, extrapolated to no smearing, with no zero-point, thermal or entropy terms and no spin–orbit coupling. They hold for this slab and coverage, and the slab's size wasn't varied for this case."], "doubts": ["Some of these results are doubtful; see the notes after them."], "reacting_bonds": {"where_the_product's_search_began": "SiH₃ goes to a surface Si atom and Cl to the other", "bonds_to_form": ["Si231–Si19", "Cl232–Si18"], "bonds_to_break": ["Si231–Cl232"]}, "outcome": "No path for this step was found, so the barrier is unknown. One search ended thus: “The path has a hump, at which no saddle was found.” The product is the lowest that a separate search with the potential found, relaxed by DFT.", "values": [{"quantity": "barrier", "definition": "No path was found.", "eV": null}, {"quantity": "reaction energy", "definition": "The energy of the surface after the step less that of the reactants apart. It's negative where the step releases energy.", "eV": {"r²SCAN+rVV10": -3.11, "HSE06-D3(BJ)": -3.5, "rev-vdW-DF2": -3.1, "RPBE": -2.16, "ωB97M-V": -3.61}, "agreement": "The slab's 4 methods with dispersion agree on the sign, and span 0.51 eV, or 16% of r²SCAN+rVV10's value. RPBE, without dispersion, has the same sign as r²SCAN+rVV10.", "zero_point_term_to_add_eV": {"r²SCAN+rVV10": 0.06}}], "notes": ["RPBE's values are less sure, since the program warned of the surface before the step (changed order)."], "states": {"about": "All of these are r²SCAN+rVV10's, unless a key names another method. An atom's number is its place in the cell, and a bonded neighbour is any atom within about 1.3 times the sum of the covalent radii, which at a saddle can be a mere contact. Energies count from the surface before the step, with any arriving gas far away. Stiff vibrations are the harmonic ones above 1300 cm⁻¹, of the atoms around the reacting bonds alone. Atoms' moments are Hirshfeld's. A slab's gap and edges are those of the whole thin slab at its k-points, surface states and underside included, so they aren't the material's own. Those points omit Γ, so they can overstate even the slab's gap, and serve only to compare states. Where a molecule has no bound empty level, its LUMO is a state of its box. The dipole is the whole cell's, and is positive where its positive end is on top.", "in_order": [{"state": "the surface before the step", "is": "a minimum", "stiff_vibrations_per_cm": [3013, 3014, 3021], "bonded_neighbours_Å": {"Si18": "C1 1.87, C2 1.87, C46 1.88", "Si19": "C3 1.87, C2 1.87, C47 1.88"}, "bader_charges_e": {"Si18": 2.15, "Si19": 2.15}, "moments_muB": {"cell": 2.0, "Si19": 0.6, "Si18": 0.6, "C2": 0.11}, "gap_eV": {"r²SCAN+rVV10": 1.71, "HSE06-D3(BJ)": 2.13}, "band_edges_from_the_vacuum_eV": {"r²SCAN+rVV10": {"highest_filled": -3.64, "lowest_empty": -1.94}, "HSE06-D3(BJ)": {"highest_filled": -3.94, "lowest_empty": -1.81}}, "dipole_e_Å": 2.48}, {"state": "the arriving gas", "is": "a molecule of SiH₃Cl", "lengths_Å": {"Si231–Cl232": 2.05}, "stiff_vibrations_per_cm": [2246, 2255, 2256], "bonded_neighbours_Å": {"Si231": "H234 1.48, H233 1.48, H235 1.48, Cl232 2.05", "Cl232": "Si231 2.05"}, "bader_charges_e": {"Si231": 2.84, "Cl232": -0.79}, "homo_lumo_gap_eV": {"r²SCAN+rVV10": 7.31, "HSE06-D3(BJ)": 7.88}}, {"state": "the surface after the step", "is": "a minimum", "energy_eV": -3.11, "lengths_Å": {"Si231–Si19": 2.39, "Cl232–Si18": 2.12, "Si231–Cl232": 3.29}, "stiff_vibrations_per_cm": [2181, 2196, 2213, 2998, 3010, 3013], "bonded_neighbours_Å": {"Si18": "C1 1.85, C2 1.85, C46 1.87, Cl232 2.12", "Si19": "C3 1.88, C2 1.88, C47 1.90, Si231 2.39", "Si231": "H234 1.48, H235 1.49, H233 1.49, Si19 2.39", "Cl232": "Si18 2.12"}, "bader_charges_e": {"Si18": 2.91, "Si19": 2.26, "Si231": 1.94, "Cl232": -0.8, "sum over the atoms from the gas": -0.93}, "gap_eV": {"r²SCAN+rVV10": 3.28, "HSE06-D3(BJ)": 3.89}, "band_edges_from_the_vacuum_eV": {"r²SCAN+rVV10": {"highest_filled": -4.7, "lowest_empty": -1.42}, "HSE06-D3(BJ)": {"highest_filled": -5.11, "lowest_empty": -1.22}}, "dipole_e_Å": 2.26}]}, "structures": {"about": "Positions in Å of the reacting groups and the atoms that hold them, with the vacuum along +z. The slab is periodic in its plane, so two bonded atoms may be printed a cell apart. The minima and saddles are r²SCAN+rVV10's.", "the surface before the step": "C1 1.53 9.73 13.13; C2 4.61 9.72 13.13; C3 7.70 9.73 13.13; Si18 3.07 8.87 12.50; Si19 6.16 8.86 12.50; C46 3.07 8.88 10.62; C47 6.15 8.88 10.62", "the surface after the step": "C1 1.53 9.76 13.12; C2 4.61 9.75 13.13; C3 7.70 9.74 13.13; Si18 3.06 8.93 12.54; Si19 6.16 8.84 12.56; C46 3.07 8.86 10.66; C47 6.15 8.86 10.66; Si231 6.28 6.86 13.89; Cl232 3.01 7.07 13.55; H233 5.68 7.25 15.19; H234 5.64 5.59 13.44; H235 7.70 6.52 14.18"}, "notes_on_the_results": {"doubts": ["The single point of the surface before the step has a force of 0.11 eV/Å, where the run that made its structure had 0.02.", "The program warned of the electronic state or energy of the surface before the step (changed order)."]}, "run_times": ["relaxations with the learned potential PET-MAD and D3(BJ) (230 atoms): 50 s on 8 vCPUs (Intel Xeon).", "r²SCAN+rVV10 relaxation in our DFT code, with the learned potential PET-MAD choosing the steps, 6 runs (230 to 235 atoms): 115 to 458 s each on 16 vCPUs (AMD EPYC).", "r²SCAN+rVV10 single point in our DFT code, with a search for lower electronic states, 6 runs (230 to 235 atoms): 184 to 476 s each on 16 vCPUs (AMD EPYC).", "search for the step's paths with the learned potential PET-MAD and D3(BJ), 2 runs (235 atoms): 1,572 to 1,920 s each on 16 vCPUs (AMD EPYC, Intel Xeon).", "r²SCAN+rVV10 relaxation of a molecule in our DFT code, with the learned potential PET-MAD choosing the steps (5 atoms): 15 s on 8 vCPUs (AMD EPYC).", "r²SCAN+rVV10 single point of a molecule in our DFT code, with a search for lower electronic states (5 atoms): 17 s on 8 vCPUs (AMD EPYC).", "r²SCAN+rVV10 search for saddles and their ends in our DFT code, with the learned potential PET-MAD choosing the steps, 2 runs (235 atoms): 10,842 to 13,873 s each on 16 vCPUs (AMD EPYC, Intel Xeon).", "search for the lowest product with the learned potential PET-MAD and D3(BJ) (235 atoms): 308 s on 16 vCPUs (Intel Xeon).", "rev-vdW-DF2 single point of a molecule in our DFT code, with a search for lower electronic states (5 atoms): 19 s on 8 vCPUs (AMD EPYC).", "RPBE single point of a molecule in our DFT code, with a search for lower electronic states (5 atoms): 10 s on 8 vCPUs (AMD EPYC).", "HSE06-D3(BJ) single point of a molecule in our DFT code, with a search for lower electronic states (5 atoms): 18 s on 8 vCPUs (AMD EPYC).", "ωB97M-V single point of a molecule in our DFT code, with a search for lower electronic states (5 atoms): 72 s on 8 vCPUs (AMD EPYC).", "rev-vdW-DF2 single point in our DFT code, with a search for lower electronic states, 2 runs (230 to 235 atoms): 147 to 320 s each on 16 vCPUs (AMD EPYC).", "RPBE single point in our DFT code, with a search for lower electronic states, 2 runs (230 to 235 atoms): 71 to 215 s each on 16 vCPUs (AMD EPYC).", "HSE06-D3(BJ) single point in our DFT code, with a search for lower electronic states, 2 runs (230 to 235 atoms): 25 to 30 s each on one H200.", "ωB97M-V single point in our DFT code, with a search for lower electronic states, 2 runs (230 to 235 atoms): 84 to 106 s each on one H200.", "r²SCAN+rVV10 force constants by finite differences in our DFT code, 2 runs (230 to 235 atoms): 1,707 to 3,853 s each on 16 vCPUs (AMD EPYC).", "r²SCAN+rVV10 force constants by finite differences in our DFT code (5 atoms): 81 s on 8 vCPUs (AMD EPYC)."]}